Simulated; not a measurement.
{"film": "amorphous In–Ga–Zn oxide (In:Ga:Zn = 1:1:4)", "defect": "an oxygen vacancy", "method": "Plane-wave PAW DFT in VASP 6.6.1, with the potentials In_d, Ga_d_GW, Zn, O and H, at 450 eV, in a periodic amorphous cell of about 72 metal atoms, made self-consistent at the one k-point (¼, ¼, ¼). Each run begins with a rough one in PBEsol, which in a charged cell gives a BRMIX warning, as it starts from neutral atoms. Every run is a single point at a structure that r²SCAN relaxed in our DFT code, in a cell that a learned potential had quenched. A defect's structure is a minimum from a search about one site. It needn't be the lowest there, nor its charge the stable one. The cell has one defect for about 100 O, and a uniform background cancels any charge. Its O are matched to the perfect film's by the least movement, which also names any vacant site, and a distance from the defect is from the nearest of that site and its H. The O K edge is the absorption of X-rays by one O's 1s electron, in the dipole approximation, as the mean of three polarisations. The cell is made self-consistent, without spin, with a whole 1s electron or half of one taken from that O and from the cell, in the meta-GGA r²SCAN or LAK. With that density held, the empty levels are found at four special k-points. A line's energy is its level, plus the cost in total energy of the whole hole in the same functional, plus one constant for each method, which puts crystalline ZnO's highest peak at 537.6 eV, the median of seven published spectra, which span 1.1 eV. Lines are Gaussians, 1 eV wide at half height, and there are no vibrations or excitations of a second electron. Everything is for 528 to 548 eV. The edge is where the cross-section first reaches 0.25 Mb, the mean energy is weighted by it, and a peak is a maximum that stands out by 3% of the highest. An initial-state shift is the depth of r²SCAN's 1s level with no hole, less the mean in the perfect cell. For that, the levels of the half of the atoms that lie furthest from the defect are aligned with the perfect cell's. The O is the hydroxyl's, or at a vacancy the one within 4 Å whose level the vacancy changes most, up or down. It's compared with the O at the same site of the perfect film. A film's spectrum would be the mean over all its O. In, Ga and Zn count as bonded to O within 2.65, 2.35 and 2.5 Å, and to H within 2.45, 2.2 and 2.25, and H to O within 1.3.", "film's_making": "The film is modelled by 6 cubic, periodic and stoichiometric cells of 156 atoms, with no surface and no hydrogen of their own. A learned potential cooled each from a melt, at 10 K/ps from 1,900 to 700 K, at no pressure. 2 more of this film's cells were dropped for beginning to crystallise. r²SCAN relaxed the cells to zero pressure, though a cube keeps a shear stress of about 1 GPa, and aged them: it put a vacancy (neutral, and +2) or a proton at each O, or a hydride beside each metal atom, relaxed, undid that and relaxed again, and kept any form that was over 0.04 eV lower with no O–O or metal–metal bond. A wider search can still find lower ones. A sputtered or ALD film isn't made so, and its structure may differ.", "known_errors": "At three sites in r²SCAN with a whole hole, a 3×3×3 mesh in place of the four k-points changed the cross-section by 1% on average, and moved the edge and peaks by at most 0.1 eV, though a faint peak can come or go. No larger cell was tried, and no second code has repeated a spectrum.", "lab_check": "Six measured peaks of crystalline β-Ga₂O₃, In₂O₃ and Mg(OH)₂ were compared with our nearest ones. On the scale that we had fixed beforehand, from the highest peaks of ZnO and MgO, r²SCAN's with a whole hole were 1.0 eV off on average, or 30% of the peaks' spacing, which misses our bar of 15%. That matched different peaks of MgO, so after seeing the spectra we set the scale here on ZnO alone. On it the miss is 0.5 eV (15%) with a whole hole in either functional, which is no fresh test. Half a hole does as well on the oxides, but gives no separate first peak in the hydroxide. The heights weren't checked, and we found no measured spectrum of a film like these or of a defect.", "series": "O K edges: oxygen vacancies in amorphous In–Ga–Zn oxide (In:Ga:Zn = 1:1:4)", "cell": {"name": "cell 2, site 98", "atoms_with_no_defect": "In12 Ga12 Zn48 O84", "side_Å": 12.43, "film's_density_g/cm³": 5.7}, "charge": "0", "metals_about_the_vacant_site_in_the_perfect_film": "InGaZn2", "atoms_within_4_Å_of_the_defect_or_described_below,_by_their_numbers_in_this_cell,_xyz_in_Å": "the vacant site: 0.00 0.00 0.00; Ga 23: 0.87 -0.85 1.02; Zn 53: -0.99 0.91 1.07; In 1: 1.01 0.48 -2.13; Zn 52: -1.67 -1.17 -1.56; O 74: 1.12 -2.44 -0.26; O 91: -1.98 0.68 -1.88; O 107: 0.41 2.32 -1.62; O 97: 0.03 -1.32 -2.59; O 130: 1.20 0.20 2.67; O 89: -2.39 -0.47 2.03; O 80: 2.92 0.21 -1.26; O 104: -0.04 -2.36 2.15; O 105: -2.45 2.05 0.40; O 140: -2.11 -2.45 -0.14; Zn 31: -1.31 2.85 -0.99; O 81: 2.89 -1.10 1.21; Zn 63: 3.27 0.83 0.62; O 131: -0.40 2.45 2.37; Zn 24: -0.48 -3.40 0.44; Zn 41: 1.57 2.09 2.48; O 83: 2.56 2.60 0.91; Zn 48: 1.42 -2.65 -2.25; Ga 16: -3.40 -1.47 0.80; Ga 22: -1.43 -1.62 3.14; Zn 32: -3.62 1.29 -0.99", "O": "atom 130", "is": "the most changed O within 4 Å", "neighbours_(and_how_many_O_each_metal_has)": "Ga at 1.81 Å (4 O), Zn at 1.94 Å (4 O), Ga at 1.98 Å (4 O)", "from_the_defect_Å": 2.94, "in_the_perfect_film": "Ga at 1.83 Å (4 O), Ga at 1.94 Å (5 O), Zn at 1.96 Å (4 O)", "moved_from_there_Å": 0.17, "initial-state_shift_in_r²SCAN_eV": -0.35, "of_which_the_change_from_the_perfect_film_eV": -0.35, "absorption_in_the_perfect_film": {"cross-section_in_Mb_at_every_0.5_eV_from_528_eV": {"r²SCAN, whole hole": "0.00 0.00 0.00 0.00 0.00 0.00 0.01 0.04 0.12 0.27 0.50 0.79 0.97 1.00 0.91 0.77 0.74 0.76 0.83 0.92 0.92 0.85 0.70 0.59 0.60 0.59 0.54 0.50 0.47 0.42 0.40 0.38 0.36 0.34 0.32 0.35 0.40 0.40 0.39 0.40 0.42", "r²SCAN, half a hole": "0.00 0.00 0.00 0.00 0.00 0.01 0.03 0.08 0.16 0.28 0.45 0.66 0.83 0.89 0.82 0.82 0.84 0.86 0.97 1.09 1.11 0.99 0.83 0.82 0.81 0.73 0.69 0.67 0.62 0.59 0.54 0.49 0.44 0.38 0.38 0.42 0.44 0.43 0.45 0.46 0.51", "LAK, whole hole": "0.00 0.00 0.00 0.00 0.00 0.00 0.01 0.04 0.12 0.28 0.51 0.79 0.94 0.97 0.88 0.75 0.71 0.73 0.82 0.89 0.87 0.81 0.68 0.57 0.58 0.56 0.51 0.49 0.46 0.41 0.39 0.38 0.37 0.34 0.31 0.33 0.39 0.39 0.38 0.40 0.42"}, "peaks_in_eV_(and_Mb)": {"r²SCAN, whole hole": "534.4 (1.00), 537.7 (0.93)", "r²SCAN, half a hole": "534.4 (0.89), 537.8 (1.12)", "LAK, whole hole": "534.4 (0.97), 537.6 (0.89)"}, "edge_eV": {"r²SCAN, whole hole": 532.45, "r²SCAN, half a hole": 532.38, "LAK, whole hole": 532.43}, "mean_energy_eV": {"r²SCAN, whole hole": 538.9, "r²SCAN, half a hole": 539.22, "LAK, whole hole": 538.89}}, "absorption_with_the_defect": {"cross-section_in_Mb_at_every_0.5_eV_from_528_eV": {"r²SCAN, whole hole": "0.00 0.00 0.00 0.00 0.01 0.03 0.08 0.16 0.27 0.39 0.56 0.71 0.73 0.67 0.60 0.64 0.74 0.89 1.04 1.08 1.02 0.83 0.66 0.62 0.59 0.52 0.47 0.43 0.39 0.39 0.40 0.39 0.38 0.36 0.36 0.39 0.38 0.36 0.35 0.38 0.42", "r²SCAN, half a hole": "0.00 0.00 0.00 0.01 0.04 0.08 0.14 0.23 0.31 0.41 0.54 0.65 0.65 0.56 0.55 0.65 0.77 0.92 1.09 1.26 1.22 1.01 0.90 0.85 0.78 0.70 0.61 0.54 0.53 0.53 0.51 0.47 0.42 0.40 0.44 0.44 0.41 0.40 0.42 0.46 0.50", "LAK, whole hole": "0.00 0.00 0.00 0.00 0.01 0.03 0.08 0.17 0.28 0.39 0.57 0.69 0.71 0.64 0.58 0.62 0.71 0.86 1.01 1.03 0.97 0.79 0.64 0.60 0.56 0.50 0.45 0.41 0.37 0.37 0.39 0.39 0.38 0.35 0.35 0.37 0.37 0.35 0.34 0.37 0.42"}, "peaks_in_eV_(and_Mb)": {"r²SCAN, whole hole": "533.9 (0.73), 537.4 (1.08), 545.6 (0.39)", "r²SCAN, half a hole": "533.8 (0.67), 537.7 (1.28), 545.3 (0.45)", "LAK, whole hole": "533.8 (0.72), 537.3 (1.04), 545.6 (0.38)"}, "edge_eV": {"r²SCAN, whole hole": 531.89, "r²SCAN, half a hole": 531.6, "LAK, whole hole": 531.86}, "mean_energy_eV": {"r²SCAN, whole hole": 538.83, "r²SCAN, half a hole": 539.07, "LAK, whole hole": 538.81}}, "change_from_the_perfect_film_eV": {"edge": {"r²SCAN, whole hole": -0.56, "r²SCAN, half a hole": -0.78, "LAK, whole hole": -0.56}, "mean energy": {"r²SCAN, whole hole": -0.07, "r²SCAN, half a hole": -0.15, "LAK, whole hole": -0.08}}, "run_times": ["r²SCAN ground state, with core levels and field gradients, in VASP, 2 runs (155 to 156 atoms): 507 to 633 s each on 16 vCPUs (AMD EPYC, Intel Xeon).", "r²SCAN single point with a core hole, and its absorption at that density, in VASP, 2 runs (155 to 156 atoms): 1,761 to 2,027 s each on 16 vCPUs (AMD EPYC).", "r²SCAN single point with half a core hole, and its absorption at that density, in VASP, 2 runs (155 to 156 atoms): 1,516 to 2,304 s each on 16 vCPUs (AMD EPYC, Intel Xeon).", "LAK single point with a core hole, and its absorption at that density, in VASP, 2 runs (155 to 156 atoms): 2,052 to 2,258 s each on 16 vCPUs (AMD EPYC).", "LAK ground state, with core levels and field gradients, in VASP, 2 runs (155 to 156 atoms): 452 to 1,456 s each on 16 vCPUs (AMD EPYC, Intel Xeon)."]}